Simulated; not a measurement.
{"formula": "La3FeO7", "space_group": "Cmcm", "property": "surface energy and band edges", "of": {"face": "(1 1 0)", "terminations": ["half a plane of O, with LaO2 at 0.15 Å beneath it as cut", "half a plane of O, with 2 O at 1.30 Å beneath it as cut"]}, "method": {"name": "r²SCAN on a slab, with HSE06 for the band edges that are marked so", "program": "dft", "known_error": "We haven't tested such a face's values against measurement."}, "notes": ["The slab was started in the crystal's magnetic order, and no other was tried at the face.", "The surface stress is rough: in our test on one face of a metal, it went from 0.8 to 1.9 N/m with the mesh and the thickness.", "The moments are sizes, for each element's outermost atoms, however deep those lie. Each is within a sphere whose radius is about 0.4 of its atom's shortest bond, so a change in that bond at the face changes the value by that alone.", "The cut leaves half of one plane on each side, and a face that ends in a whole plane can have very different values.", "The cut breaks 10.0 La–O (2.30 to 2.73 Å) and 6.0 Fe–O (1.85 to 1.95 Å) bonds per nm², for the two new faces together.", "The slab's two sides differ, so its energy and stress are their means, and any pair of numbers is in the order of the terminations.", "The slab's atoms weren't shaken in DFT, so any distortion that orders the orbitals at the face may have been missed. In our tests with a U on six faces whose ions have a choice of orbitals, shaking lowered two surface energies, by 12 and 23%.", "The slab is bare and stoichiometric. A learned potential (PET-OMat) chose its cut and starting positions, from which r²SCAN relaxed it, with its middle held. A reconstruction may have been missed.", "The remaining notes are on the crystal's structure and ground state.", "r²SCAN can choose the wrong magnetic order, or give one to a crystal that really has none."], "caution": "Some of these results are doubtful; see the notes after them.", "values": {"mean_surface_energy_J_per_m2": 0.98, "ionisation_energy_eV": null, "electron_affinity_eV": null, "mean_tensile_surface_stress_averaged_over_directions_N_per_m": 0.4, "outer_atoms_move_out_from_slab_middle_A": [{"O": -0.08}, {"O": -0.52}], "moment_within_spheres_of_topmost_atoms_μB": [{"Fe": 3.12}, {"Fe": 2.39}], "their_moment_within_spheres_in_the_crystal_μB": [{"Fe": 2.38}, {"Fe": 2.38}]}, "structure": {"cell": {"a": 11.258, "b": 7.26, "c": 7.488}, "sites": [["La", "4a", 0, 0, 0], ["La", "8g", 0.2128, 0.3357, 0.25], ["Fe", "4b", 0, 0.5, 0], ["O", "4c", 0, 0.4225, 0.25], ["O", "8g", 0.1309, 0.0388, 0.25], ["O", "16h", 0.1176, 0.3266, 0.5427]], "relaxed_in": "r²SCAN", "starting_structure": "a guess, made by putting other elements into another crystal's structure, and relaxing or resizing it with learned potentials", "slab": {"atoms": 132, "thickness_A": 18.3, "surface_cell": {"a": 6.7, "b": 14.98, "gamma": 90.0}}}, "ground_state": {"method": "r²SCAN", "program": "dft", "energy_above_hull_meV_per_atom": 16, "magnetic_order": "ferromagnetic", "kind_of_order_is_decided_in_this_method": false}, "notes_on_the_results": {"notes": ["Once relaxed, the slab seems to have an electric field inside, which tilts its levels from one face to the other. So its levels are unreliable, and aren't given as values.", "Relaxing forms new O–O bonds of 1.30 Å.", "It moves O atoms by up to 1.7 Å, so the values are of a face that has rearranged, and may no longer end as it was cut.", "The slab has no gap. That may be because its faces have states of their own or charge passes between them, but also because its d or f electrons have filled other orbitals than in the crystal, so all its values are doubtful.", "The surface stress isn't converged with thickness: a thinner slab gives 0.2 N/m.", "In r²SCAN+U (U = 2.5 eV on Fe) the crystal is a metal. Here it's relaxed and cut without the U, which our slabs keep only for closed shells, or for magnets with a clear gap. The slab's d or f electrons may still have settled in other orbitals than the crystal's, which isn't checked directly.", "The remaining notes are on the crystal's structure and ground state.", "The magnetic order is undecided, since the lowest states are too close to rank with confidence.", "The gap depends on the order: in r²SCAN and on the same k-points, another state, with opposed spins and no net moment, has a gap that is 0.05 eV wider.", "Without a U, the gap in r²SCAN of a compound with moments on an open d shell can be several times too narrow."]}, "run_times": {"this_property": ["The learned potential PET-OMat, first guess at the structure, which DFT may not use (22 atoms): 11 s on 4 vCPUs (AMD EPYC).", "The learned potential PET-OMat, screening and relaxations of candidate slabs, 3 runs (at most 96 atoms): from 2.7 min (1 face) to 11 min (12 faces) on 16 vCPUs (AMD EPYC), summing to 16 min.", "r²SCAN single point, 34 runs (spin-polarised): from 17 s (22 atoms, 5×5×5 k-mesh) to 21 min (132 atoms, 32 k-points, cell with vacuum) on 16 vCPUs (AMD EPYC), summing to 2.3 h.", "r²SCAN single point, 4 runs (132 atoms, spin-polarised, cell with vacuum): from 10 min (36 k-points) to 18 min (45 k-points) on 32 vCPUs (AMD EPYC), summing to 54 min.", "r²SCAN relaxation in a fixed cell, 12 runs (spin-polarised, cell with vacuum): from 78 s (44 atoms, 30 k-points, 2 steps) to 22 min (132 atoms, 18 k-points, 11 steps) on 16 vCPUs (AMD EPYC), summing to 68 min.", "HSE06 single point with band energies, 3 runs (22 atoms, 3×3×3 k-mesh, spin-polarised): from 43 s to 60 s (both of those: bands at 4 k-points) on 16 vCPUs (AMD EPYC), summing to 2.5 min.", "PBEsol+U single point, 6 runs (22 atoms, 8 k-points, spin-polarised): 11 to 17 s each on 4 vCPUs (AMD EPYC), summing to 88 s.", "PBEsol+U search for the lowest filling of the orbitals (22 atoms, 8 k-points, spin-polarised, light settings): 70 s on 4 vCPUs (AMD EPYC).", "r²SCAN single point with band energies (22 atoms, 3×3×3 k-mesh, bands at 1 k-point, spin-polarised): 17 s on 4 vCPUs (AMD EPYC).", "r²SCAN single point with band energies, 4 runs (spin-polarised): from 11 s (22 atoms, 64 k-points, bands at 1 k-point) to 7.8 min (132 atoms, 12 k-points, bands at 17 k-points, cell with vacuum) on 16 vCPUs (AMD EPYC), summing to 15 min.", "HSE06 single point, 5 runs (spin-polarised, cell with vacuum): from 3.1 min (44 atoms, 9 k-points) to 22 min (88 atoms, 6 k-points) on 16 vCPUs (AMD EPYC), summing to 74 min.", "Together these used 113 vCPU-hours.", "These runs were for 8 cuts of its faces together."]}}